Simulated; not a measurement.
{"material": "amorphous P₁₂Ge₁₁As₉Se₆₈", "family": "selector and phase-change alloys", "design": {"base": "Se", "second": "As", "second_percent": 9, "third": "Ge", "third_percent": 11, "fourth": "P", "fourth_percent": 12}, "nominal_atomic_percent": {"As": 9.0, "Ge": 11.0, "P": 12.0, "Se": 68.0}, "method": "One cell of this glass, which learned potentials quenched from the melt and DFT then relaxed. One cell's values scatter about the glass's. The melts were cooled under a load, which was chosen to bring six trial glasses near their measured densities. So fast a quench leaves more disorder than a real glass has, and the composition may really crystallise or unmix. VASP then calculated the cells in r²SCAN+rVV10 at one k-point, without spin. A cell counts as relaxed if no force is over 0.15 eV/Å. A learned potential proposes how the ions follow a strain or a field, and directions in which it slides are pinned. That can leave one cell's modulus a fifth too high. The moduli are Voigt's averages, an upper bound. Neighbours are counted within 0.4 Å of the sum of their covalent radii but not across four-membered rings, and their means are over the atoms. The mean bond length averages each kind of bond's median. The formation energy is from the elements' crystals and molecules, whose runs had their own cutoff and k-meshes, with no correction. The electrons' responses are plain r²SCAN's. The spectrum is of independent electrons on a finer mesh, with the empty bands raised by HSE06's shift. Tauc's line is fitted where α is 100,000 to 400,000 per cm. The index is at 1550 nm, from that spectrum alone. The index leaves out the defects' absorption, below the Tauc gap or under 0.25 eV in r²SCAN. A nearly gapless cell's index can be a fifth from the others'.", "check_against_measurements": {"summary": "Against measurements on chalcogenide films and glasses, this method's mean error, and its root-mean-square error in a change, were: density 3% low and 4% (32 cases, and 1 with no value); Young's modulus 14% low and 20% (32 cases); index 7% high and 11% (18 cases); dielectric constant κ 4% high and 24% (8 cases, and 2 with no value); Tauc gap 22% low and 29% (27 cases). Over amorphous materials of all sorts, they were 1% high and 2% for 50 bond lengths, and 1% high and 13% for 53 coordination numbers. Between like materials the Tauc gap did no better than predicting no change. There were too few cases to judge dielectric constant κ. No formation energy or thermal conductivity was compared.", "properties": {"density": {"bar": "met", "least_change_taken_as_resolved": "10%"}, "Young's modulus": {"bar": "missed, with an error in a change of 20%, against a bar of 13% and 44% for predicting no change", "least_change_taken_as_resolved": "22%"}, "refractive index": {"bar": "missed, with an error in a change of 11%, against a bar of 3.5% and 22% for predicting no change", "least_change_taken_as_resolved": "13%"}, "mean bond length": {"bar": "missed, with an error in a change of 2.7% among films, against a bar of 2% and 22% for predicting no change", "least_change_taken_as_resolved": "4%"}, "mean coordination number": {"bar": "missed, with an error in a change of 13% (15% among films), against a bar of 10% and 69% for predicting no change", "least_change_taken_as_resolved": "17%"}}, "failed": {"Tauc gap, between like materials": "an error in a change of 29%, against a bar of 9% and 24% for predicting no change"}}, "atoms_in_the_cell": {"As": 9, "Ge": 11, "P": 13, "Se": 70}, "density_g_per_cm3": 4.146, "youngs_modulus_gpa": 18.593, "mean_coordination": 2.427, "mean_bond_length_angstrom": 2.365, "formation_energy_ev_per_atom": -0.058, "static_dielectric_constant": 9.767, "refractive_index": 2.677, "tauc_gap_ev": 1.512, "bulk_modulus_gpa": 14.291, "shear_modulus_gpa": 7.245, "electronic_dielectric_constant": 7.037, "hse06_gap_between_levels_at_gamma_ev": 1.109, "failures": [], "structure_from_the_learned_potential": {"cubic_cell_side_angstrom": 14.353, "positions_angstrom": {"As": [[11.747, 8.484, 14.239], [0.715, 2.447, 6.532], [8.356, 14.123, 6.731], [4.991, 13.064, 5.413], [3.965, 8.377, 3.544], [3.948, 4.34, 7.866], [11.515, 12.52, 11.823], [7.62, 8.53, 4.012], [2.875, 5.309, 12.485]], "Ge": [[5.152, 9.983, 12.653], [6.274, 6.696, 12.555], [2.502, 1.809, 11.964], [3.418, 5.036, 4.073], [9.765, 3.233, 5.951], [3.436, 11.19, 8.088], [11.245, 3.044, 3.318], [9.153, 8.152, 6.995], [0.027, 11.876, 6.877], [0.37, 11.36, 3.875], [13.819, 12.534, 0.823]], "P": [[8.335, 12.076, 4.022], [12.499, 2.759, 8.419], [4.015, 13.291, 12.735], [8.535, 3.782, 12.987], [8.55, 0.827, 2.802], [6.791, 1.786, 1.815], [5.949, 3.938, 10.725], [13.767, 1.952, 0.891], [9.442, 0.954, 11.774], [4.376, 1.609, 4.126], [11.892, 8.542, 9.121], [13.812, 3.069, 12.027], [2.468, 11.479, 2.778]], "Se": [[2.418, 3.794, 10.645], [5.453, 12.115, 8.959], [12.666, 0.074, 1.699], [5.046, 5.045, 5.787], [2.95, 2.192, 7.437], [3.915, 0.248, 10.869], [8.239, 4.233, 10.809], [5.326, 6.133, 10.438], [1.623, 12.667, 8.48], [2.952, 9.108, 9.097], [13.568, 11.836, 12.921], [7.663, 1.619, 13.091], [11.568, 7.401, 2.051], [6.307, 11.302, 14.253], [10.458, 13.992, 13.361], [9.786, 9.222, 9.113], [5.914, 9.679, 2.806], [12.357, 7.435, 7.235], [13.492, 3.399, 2.644], [5.101, 14.032, 7.657], [11.557, 1.825, 5.343], [9.978, 2.066, 1.54], [2.978, 14.225, 4.771], [13.047, 10.812, 2.268], [2.369, 9.318, 1.971], [5.99, 3.205, 8.575], [10.096, 10.59, 12.21], [8.64, 13.077, 1.923], [9.409, 10.1, 3.489], [10.288, 6.648, 13.447], [1.791, 6.481, 6.95], [7.185, 9.269, 6.314], [3.233, 11.223, 12.002], [5.071, 0.399, 2.302], [9.623, 6.197, 1.344], [1.476, 6.38, 4.648], [14.046, 4.315, 7.741], [14.255, 6.244, 10.356], [11.059, 8.712, 5.66], [12.074, 7.036, 10.799], [0.406, 9.836, 5.703], [12.328, 2.994, 13.784], [7.746, 1.981, 5.875], [3.271, 2.414, 14.149], [13.945, 1.007, 8.154], [12.362, 11.813, 8.152], [4.386, 6.329, 2.324], [1.852, 12.772, 1.05], [3.986, 10.92, 5.804], [8.313, 5.96, 7.419], [11.973, 2.873, 10.602], [8.581, 13.792, 10.254], [6.504, 9.474, 10.775], [1.414, 7.166, 11.967], [0.295, 0.932, 12.047], [8.053, 8.198, 12.099], [3.8, 7.677, 7.424], [6.302, 13.034, 12.68], [9.989, 0.174, 8.454], [9.976, 13.088, 5.241], [10.039, 4.874, 4.219], [10.093, 4.449, 7.948], [10.16, 10.246, 0.172], [2.611, 2.9, 3.405], [13.99, 13.321, 5.062], [6.819, 4.914, 14.07], [6.518, 3.561, 2.974], [4.584, 7.944, 13.717], [13.239, 10.263, 9.671], [1.68, 4.127, 14.243]]}}, "structure_relaxed_by_dft": {"cubic_cell_side_angstrom": 14.367, "positions_angstrom": {"As": [[11.867, 8.535, 14.321], [0.713, 2.339, 6.488], [8.439, 14.059, 6.725], [5.02, 13.191, 5.423], [3.913, 8.438, 3.559], [3.821, 4.333, 7.93], [11.565, 12.511, 11.86], [7.602, 8.562, 3.972], [2.848, 5.307, 12.588]], "Ge": [[5.219, 9.975, 12.689], [6.291, 6.676, 12.605], [2.496, 1.825, 12.075], [3.369, 5.07, 4.078], [9.758, 3.202, 5.989], [3.562, 11.253, 8.093], [11.142, 3.069, 3.285], [9.192, 8.109, 6.949], [0.096, 11.919, 6.979], [0.356, 11.445, 3.947], [13.736, 12.574, 0.924]], "P": [[8.305, 12.136, 3.97], [12.477, 2.793, 8.344], [4.129, 13.299, 12.829], [8.554, 3.813, 12.973], [8.281, 0.931, 2.725], [6.576, 1.853, 1.576], [5.879, 3.915, 10.805], [13.64, 1.891, 0.878], [9.523, 0.909, 11.734], [4.362, 1.71, 4.089], [11.987, 8.434, 9.046], [13.757, 3.036, 12.017], [2.434, 11.597, 2.823]], "Se": [[2.444, 3.778, 10.709], [5.553, 12.21, 8.994], [12.523, 0.068, 1.769], [4.952, 4.981, 5.834], [2.917, 2.15, 7.514], [3.992, 0.308, 11.013], [8.173, 4.215, 10.794], [5.247, 6.116, 10.526], [1.735, 12.721, 8.52], [3.145, 9.142, 9.079], [13.593, 11.897, 13.026], [7.79, 1.591, 13.102], [11.688, 7.5, 2.144], [6.398, 11.288, 14.285], [10.295, 13.859, 13.368], [9.907, 9.177, 9.043], [5.867, 9.738, 2.837], [12.407, 7.359, 7.106], [13.375, 3.434, 2.532], [5.17, 14.124, 7.714], [11.54, 1.817, 5.293], [9.804, 2.138, 1.533], [2.954, 14.258, 4.809], [12.997, 10.852, 2.398], [2.392, 9.452, 1.947], [5.911, 3.266, 8.622], [10.293, 10.465, 12.147], [8.528, 13.176, 1.886], [9.331, 10.159, 3.368], [10.647, 6.566, 13.464], [1.827, 6.559, 6.934], [7.25, 9.296, 6.31], [3.338, 11.252, 11.989], [4.897, 0.435, 2.272], [9.917, 6.112, 1.328], [1.47, 6.485, 4.625], [14.053, 4.277, 7.58], [0.046, 6.211, 10.255], [11.09, 8.63, 5.597], [12.164, 6.834, 10.645], [0.518, 9.909, 5.772], [12.195, 2.815, 13.715], [7.749, 1.928, 6.081], [3.131, 2.477, 14.294], [13.866, 0.983, 8.149], [12.517, 11.806, 8.377], [4.448, 6.367, 2.396], [1.748, 12.891, 1.116], [4.153, 10.989, 5.809], [8.335, 5.946, 7.395], [11.974, 2.924, 10.516], [8.651, 13.811, 10.204], [6.563, 9.433, 10.8], [1.473, 7.195, 11.886], [0.286, 0.934, 12.02], [8.083, 8.138, 12.081], [3.884, 7.685, 7.37], [6.395, 13.064, 12.752], [10.134, 0.017, 8.388], [9.997, 13.118, 5.103], [9.954, 4.874, 4.278], [10.108, 4.421, 7.995], [10.129, 10.219, 0.098], [2.511, 2.945, 3.463], [13.955, 13.361, 5.17], [6.787, 4.869, 14.085], [6.253, 3.569, 2.915], [4.611, 7.951, 13.775], [13.39, 10.089, 9.71], [1.512, 4.186, 14.293]]}}, "run_times": ["melt and quench on a learned NEP in LAMMPS, and an anneal on PET-MAD-S 1.6, 6 runs (97 to 103 atoms): 774 to 1,744 s each on 4 vCPUs (AMD EPYC, Intel Xeon).", "r²SCAN+rVV10 relaxation in VASP, 6 runs (97 to 103 atoms): 474 to 2,088 s each on 16 vCPUs (AMD EPYC, Intel Xeon).", "r²SCAN response to a field in VASP, 4 runs (97 to 103 atoms): 1,070 to 3,954 s each on 16 vCPUs (AMD EPYC, Intel Xeon).", "r²SCAN+rVV10 force constants in VASP, 4 runs (97 to 103 atoms): 404 to 796 s each on 16 vCPUs (AMD EPYC, Intel Xeon).", "r²SCAN+rVV10 elastic constants in VASP, 5 runs (97 to 103 atoms): 870 to 2,036 s each on 16 vCPUs (AMD EPYC, Intel Xeon).", "HSE06 levels in VASP, 4 runs (97 to 103 atoms): 220 to 453 s each on 16 vCPUs (AMD EPYC, Intel Xeon).", "r²SCAN optical spectrum in VASP, 4 runs (97 to 103 atoms): 586 to 814 s each on 16 vCPUs (AMD EPYC).", "r²SCAN+rVV10 elastic constants in VASP, with no result: 1,076 s on 16 vCPUs (AMD EPYC)."]}